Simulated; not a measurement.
{"formula": "MoTeS", "space_group": "P6_3mc", "property": "orbital make-up of the electronic states", "method": {"name": "r²SCAN+rVV10, with Löwdin's projections of the states", "program": "our DFT code", "known_error": "In our tests on 61 crystals, our DFT code and VASP agreed within 0.05 eV on a centre and 1 point on a share nine times in ten, but another choice of orbitals often changes a share by 10 to 60% of itself, and typically moves a centre by 0.1 eV, or by 0.3 for an early metal's d and 0.7 for a metal's p."}, "notes": ["Our DFT code projects the states on free atoms' orbitals, made orthogonal by Löwdin's method, and our own script averages over energy, so counts and shares are approximate.", "A shell's centre is the mean energy of the middle 80% of its filled states, over all its element's atoms, and its marks are the means around their 10% and 90% points. Its count includes its share of the bonds, so a formally empty shell has one too.", "Energies are from the valence-band top, and states are counted down to −17 eV. A shell may have gaps between its marks, so its centre is a mean and needn't be a level. Weight in a distant band can pull a mark far out, and the centre too.", "The shares of the highest filled and the lowest empty state are means over any states that are degenerate with them. Those within 0.3 eV can differ, since a flatter band nearby can outweigh that state.", "The rest of the states lies in shells that aren't named, such as most elements' outer s, or in no orbital, as between the atoms. Most metals' empty p shells aren't projected on, so their neighbours' counts and shares take in part of that weight.", "These states are calculated without spin–orbit coupling, which would split Te 5p.", "The remaining notes are on the crystal's structure and ground state.", "Without spin–orbit coupling, a narrow gap in r²SCAN+rVV10 of a compound of Sb, Te, Hg or Tl can be too wide as well as too narrow."], "values": {"filled_shells": {"Mo 4d": {"electrons_per_atom": 5.3, "centre_eV": -3.1, "lower_mark_eV": null, "upper_mark_eV": -1.0}, "Te 5s": {"electrons_per_atom": 1.8, "centre_eV": -11.77, "lower_mark_eV": -13.3, "upper_mark_eV": -6.3}, "Te 5p": {"electrons_per_atom": 4.0, "centre_eV": -3.7, "lower_mark_eV": -6.5, "upper_mark_eV": -1.5}, "S 3p": {"electrons_per_atom": 4.4, "centre_eV": -3.94, "lower_mark_eV": -5.8, "upper_mark_eV": -1.5}}, "shares_within_0.3_eV_of_the_valence_band_top_percent": {"Mo 4d": 53, "S 3p": 36, "Te 5p": 5, "Te 5s": 2, "the rest": 4}, "shares_within_0.3_eV_of_the_conduction_band_bottom_percent": {"Mo 4d": 67, "Te 5p": 18, "S 3p": 8, "Te 5s": 2, "the rest": 6}, "shares_of_the_highest_filled_state_percent": {"Mo 4d": 60, "S 3p": 30, "Te 5s": 3, "Te 5p": 3, "the rest": 3}, "shares_of_the_lowest_empty_state_percent": {"Mo 4d": 60, "Te 5p": 22, "S 3p": 9, "Te 5s": 3, "the rest": 6}}, "structure": {"cell": {"a": 3.352, "c": 13.166}, "sites": [["Mo", "2b", "1/3", "2/3", 0], ["Te", "2b", "1/3", "2/3", 0.3559], ["S", "2b", "1/3", "2/3", 0.6113]], "relaxed_in": "r²SCAN+rVV10", "starting_structure": "a calculated one from the Open Quantum Materials Database"}, "ground_state": {"method": "r²SCAN+rVV10", "program": "our DFT code", "energy_above_hull_meV_per_atom": 55, "magnetic_order": "none"}, "notes_on_the_results": {"notes": ["Part of Mo 4d lies far down, among the s bands, which pull its lower mark down to −7.5 eV, so that isn't given as a value."]}, "run_times": {"this_property": ["Our DFT code, r²SCAN+rVV10 single point with density of states (6 atoms, 300 k-points, 1,805-point k-mesh for the density of states): 11 s on 16 vCPUs (AMD EPYC)."]}}